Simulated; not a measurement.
{"title": "Ga(C₂H₅)₃(g) → Ga(C₂H₅)₂* + C₂H₅*, at two bonded surface atoms (bare Ga and bare P) on GaP(110)", "sort": "dissociative adsorption", "process": "epitaxy on GaP from the vapour, or its doping, pretreatment or contamination", "equation": "Ga(C₂H₅)₃(g) → Ga(C₂H₅)₂* + C₂H₅*", "surface": "GaP(110): unreconstructed, and the face of cleavage rather than the usual one of growth. It is clean. The site is two bonded surface atoms (Ga and P), which are bare. In the equation, * marks a group on the surface.", "molecules": ["triethylgallium"], "series": [{"series": "dissociative adsorption, as the reaction changes (crystal: GaP; face: (110); cover of the other sites: none; at two bonded surface atoms (bare Ga and bare P))", "what_changes": "the reaction", "here": "Ga(C₂H₅)₃(g) → Ga(C₂H₅)₂* + C₂H₅*"}, {"series": "dissociative adsorption, as the crystal changes (reaction: Ga(C₂H₅)₃(g) → Ga(C₂H₅)₂* + C₂H₅*; face: (110); cover of the other sites: none; site: two bonded surface atoms)", "what_changes": "the crystal", "here": "GaP, at two bonded surface atoms (bare Ga and bare P)"}, {"series": "dissociative adsorption, as the face changes (reaction: Ga(C₂H₅)₃(g) → Ga(C₂H₅)₂* + C₂H₅*; crystal: GaP; cover of the other sites: none)", "what_changes": "the face", "here": "(110), at two bonded surface atoms (bare Ga and bare P)"}], "method": {"slab": "The slab has 5 atomic layers, and was built at the bulk's r²SCAN+rVV10 lattice constants. Its lowest layer is held, as is the underside's ending of H. The top's reconstruction and cover were chosen, and weren't tested against others. For this record DFT relaxed all but the 24 held atoms of the slab's 72 (Ga₃₀P₃₀H₁₂), in a periodic cell of 11.53 by 10.87 Å at 90° (1.25 nm²) that is 27.5 Å high. Any DFT that went into making the slab beforehand, as for its lattice constants, was done in our DFT code, another plane-wave PAW code.", "dft": "Plane-wave PAW DFT in VASP 6.6.1, with a cutoff of 500 eV, a 2×2 mesh of k-points shifted from Γ by 0.5 and 0.5 of a step, Gaussian smearing of 0.02 eV and a dipole correction. Each gas is one molecule in a box, at the same cutoff. The PAW datasets are VASP's C_GW_new, Ga_d, H_GW and P_h, whose projectors are applied in real space on slabs. Structures were converged on r²SCAN+rVV10's own forces, to 0.03 eV/Å unless a doubt says otherwise, by our optimiser, in which a learned potential only chooses the next point. Each energy is then a single point from a fresh start, with its total moment held at a whole number. Where a closed shell on a slab had orbitals that polarise easily, or a narrow gap, a start with opposed moments was tried too, and a triplet if that won, if the gap was narrow or, in r²SCAN+rVV10, if one atom had filled and empty levels close together. A molecule with a small gap was tried at other total moments. Other methods began from r²SCAN+rVV10's moments, and on a slab kept an open shell's total. The lowest state is given, and that search can miss a lower one. The values in HSE06-D3(BJ), rev-vdW-DF2 and RPBE are such single points on r²SCAN+rVV10's structures, and not those methods' own minima or saddles. RPBE has no dispersion term, so can put a state that dispersion binds, as it does a large adsorbed molecule, far too high. Short launches in RPBE start each run, seed its spins, and print the charges of r²SCAN+rVV10's orbitals, which they then hold still. Their energies and forces, of which VASP can warn, aren't used.", "search": "Paths were searched with the potential PET-MAD (PET-MAD-S 1.6, learned from r²SCAN without spin), with D3(BJ) added. From 2 choices of reacting atoms it relaxed 112 poses with the bonds half made, tried to climb from 16 of them to saddles, and drove the bonds from 10 other starts, and found 8 paths, repeats included. The choices were of these sorts: Ga(C₂H₅)₂ goes to the Ga atom and C₂H₅ to the P atom; Ga(C₂H₅)₂ goes to the P atom and C₂H₅ to the Ga atom. 2 of the lowest paths were then tried in DFT. The record gives one that runs downhill from the gas if there is one, and otherwise the lowest, preferring those without side reactions. A lower path, or another reaction altogether, may exist. Any barrier between the gas and the path's start wasn't searched for in DFT."}, "known_errors": ["This sort of step missed our check against measurements. Against 3 measured activation energies of hydrides' and HCl's sticking on Si(001) and Ge(001), with zero-point terms added and the lowest of our mechanisms for each, r²SCAN+rVV10 was off by 0.33 eV on average (98% of their mean size), and too low in each. On the same structures the error was 0.26 eV (77%) in HSE06-D3(BJ), 0.21 eV (62%) in rev-vdW-DF2, 0.19 eV (57%) in RPBE. An apparent activation energy of sticking is only a rough measure of the saddle's energy from the gas. These checks, and any counts of repeated searches, are from calculations in our DFT code, another code. On our DFT code's structures for 81 cases, VASP's barriers and energies differed from that code's by a mean 0.016 eV in r²SCAN+rVV10 (1.4% of their mean size), by 0.009 eV or less in HSE06-D3(BJ) and RPBE (under 1%), and by 0.031 eV in rev-vdW-DF2 (3%). In the 38 quickest of 64 cases that were repeated whole, r²SCAN+rVV10's values differed by a median 0.013 eV (1%). But three of those searches ended with another path or site, and had values up to fourfold, or 1.5 eV, apart.", "In 94 random steps of this kind, a second search with two to four times the tries found a path more than 0.1 eV lower, or one with no barrier, in 6, where barriers averaged 1.0 eV. Six slower ones hadn't ended, and neither search can find a mechanism that wasn't among its routes.", "In our DFT code, a finer k-mesh moved barriers and reaction energies by under 0.01 eV on average (under 1%), and by 0.17 eV at most.", "Energies are electronic ones, extrapolated to no smearing, with no zero-point, thermal or entropy terms and no spin–orbit coupling. They hold for this slab and coverage, and the slab's size wasn't varied for this case."], "reacting_bonds": {"site_and_mechanism": "Ga(C₂H₅)₂ goes to the P atom and C₂H₅ to the Ga atom", "bonds_to_form": ["Ga73–P2", "C74–Ga5"], "bonds_to_break": ["Ga73–C74"]}, "outcome": "No barrier was found along this path. DFT followed it downhill to the reacted state. It starts 0.34 eV below the reactants apart, with the gas's nearest atom 3.4 Å from one of the surface's. The gas can also stay whole, as the adsorbed complex, and the barrier from that is unknown.", "values": [{"quantity": "barrier from the path's start to its end", "definition": "No saddle was found, in r²SCAN+rVV10. The other methods didn't test that.", "eV": {"r²SCAN+rVV10": 0.0}}, {"quantity": "adsorption energy", "definition": "The energy of the adsorbed complex less that of the reactants apart. It's negative where the gas binds, before it reacts. Only places near the reacting sites were searched.", "eV": {"r²SCAN+rVV10": -1.51, "HSE06-D3(BJ)": -1.68, "rev-vdW-DF2": -1.31, "RPBE": 0.15}, "agreement": "The slab's 3 methods with dispersion agree on the sign, and span 0.37 eV, or 25% of r²SCAN+rVV10's value. RPBE, without dispersion, has the opposite sign to r²SCAN+rVV10."}, {"quantity": "reaction energy", "definition": "The energy of the path's end less that of the reactants apart. It's negative where the step releases energy. The product is the minimum in which this path ends, and may not be the lowest.", "eV": {"r²SCAN+rVV10": -1.8, "HSE06-D3(BJ)": -1.99, "rev-vdW-DF2": -1.6, "RPBE": -0.29}, "agreement": "The slab's 3 methods with dispersion agree on the sign, and span 0.39 eV, or 22% of r²SCAN+rVV10's value. RPBE, without dispersion, has the same sign as r²SCAN+rVV10."}, {"quantity": "reaction energy to the lowest product found", "definition": "The same equation's energy, to the lowest product of a separate search over sites and conformers, which a learned potential proposed and DFT relaxed. No path to that product was calculated. This case's series take this value. Its route or site, before it relaxed: Ga(C₂H₅)₂ goes to the P atom and C₂H₅ to the Ga atom. In it P2 is bonded to Ga4, Ga14, Ga73 and Ga5; Ga5 is bonded to C74, P3, P17 and P2; Ga73 is bonded to C88, C81, P2 and P1; C74 is bonded to H79, H80, C75 and Ga5.", "eV": {"r²SCAN+rVV10": -1.99, "HSE06-D3(BJ)": -2.2, "rev-vdW-DF2": -1.77, "RPBE": -0.35}, "agreement": "The slab's 3 methods with dispersion agree on the sign, and span 0.43 eV, or 22% of r²SCAN+rVV10's value. RPBE, without dispersion, has the same sign as r²SCAN+rVV10."}], "notes": ["HSE06-D3(BJ)'s exact exchange is on VASP's coarser grid (PRECFOCK = Fast). "], "states": {"about": "All of these are r²SCAN+rVV10's, unless a key names another method. An atom's number is its place in the cell, and a bonded neighbour is any atom within about 1.3 times the sum of the covalent radii, which at a saddle can be a mere contact. Energies count from the surface before the step, with any arriving gas far away. A slab's gap and edges are those of the whole thin slab at its k-points, surface states and underside included, so they aren't the material's own. Those points omit Γ, so they can overstate even the slab's gap, and serve only to compare states. Where a molecule has no bound empty level, its LUMO is a state of its box. The dipole is the whole cell's, and is positive where its positive end is on top. Bader's charges are from VASP's smooth valence density, in basins that critic2 found, and in tests lay up to 0.23 e from those of our DFT code (about 6% of Si's, and 10% of H's). ", "in_order": [{"state": "the surface before the step", "is": "a minimum", "bonded_neighbours_Å": {"P2": "Ga5 2.31, Ga4 2.31, Ga14 2.37", "Ga5": "P2 2.31, P3 2.31, P17 2.32"}, "bader_charges_e": {"P2": -0.76, "Ga5": 0.8}, "gap_eV": {"r²SCAN+rVV10": 1.87, "HSE06-D3(BJ)": 2.34}, "band_edges_from_the_vacuum_eV": {"r²SCAN+rVV10": {"highest_filled": -5.79, "lowest_empty": -3.92}, "HSE06-D3(BJ)": {"highest_filled": -6.03, "lowest_empty": -3.69}}, "dipole_e_Å": -0.24}, {"state": "the arriving gas", "is": "a molecule of GaC₆H₁₅", "lengths_Å": {"Ga73–C74": 1.98}, "bonded_neighbours_Å": {"Ga73": "C81 1.97, C88 1.98, C74 1.98", "C74": "H79 1.09, H80 1.10, C75 1.54, Ga73 1.98"}, "bader_charges_e": {"Ga73": 1.21, "C74": -0.26}, "homo_lumo_gap_eV": {"r²SCAN+rVV10": 4.67, "HSE06-D3(BJ)": 5.41}}, {"state": "the adsorbed complex", "is": "a minimum off the path, the lowest that was found with the gas whole, which may lie at another site", "energy_eV": -1.51, "lengths_Å": {"Ga73–C74": 2.03, "Ga73–P2": 2.52, "H80–Ga11": 2.24}, "bonded_neighbours_Å": {"P2": "Ga4 2.32, Ga5 2.33, Ga14 2.39, Ga73 2.52", "Ga11": "P8 2.32, P9 2.32, P23 2.35", "Ga73": "C88 1.99, C74 2.03, C81 2.04, P2 2.52", "C74": "H79 1.10, H80 1.11, C75 1.52, Ga73 2.03", "H80": "C74 1.11"}, "bader_charges_e": {"P2": -0.86, "Ga11": 0.86, "Ga73": 1.18, "C74": -0.35, "H80": -0.05, "sum over the atoms from the gas": -0.06}, "gap_eV": {"r²SCAN+rVV10": 1.93, "HSE06-D3(BJ)": 2.42}, "dipole_e_Å": -0.09}, {"state": "the path's start", "is": "no minimum, but the point from which DFT's free relaxation began, as the potential's search placed it", "energy_eV": -0.34, "lengths_Å": {"Ga73–P2": 4.05, "C74–Ga5": 4.4, "Ga73–C74": 1.98}}, {"state": "the path's end", "is": "a minimum", "energy_eV": -1.8, "lengths_Å": {"Ga73–P2": 2.35, "C74–Ga5": 1.99, "Ga73–C74": 3.87}, "bonded_neighbours_Å": {"P2": "Ga4 2.32, Ga73 2.35, Ga14 2.37, Ga5 2.45", "Ga5": "C74 1.99, P3 2.37, P17 2.37, P2 2.45", "Ga73": "C81 1.97, C88 1.97, P2 2.35", "C74": "H79 1.09, H80 1.10, C75 1.52, Ga5 1.99"}, "bader_charges_e": {"P2": -0.91, "Ga5": 0.97, "Ga73": 1.11, "C74": -0.35, "sum over the atoms from the gas": 0.05}, "gap_eV": {"r²SCAN+rVV10": 1.9, "HSE06-D3(BJ)": 2.37}, "dipole_e_Å": 0.22}]}, "structures": {"about": "Positions in Å of the reacting groups and the atoms that hold them, with the vacuum along +z. The slab is periodic in its plane, so two bonded atoms may be printed a cell apart. The minima and saddles are r²SCAN+rVV10's.", "the path's start": "P2 3.84 1.16 15.21; P3 7.69 1.15 15.19; Ga4 1.91 2.28 14.60; Ga5 5.77 2.29 14.60; Ga14 3.84 -0.05 13.15; P17 5.76 4.03 13.06; Ga73 4.53 1.61 19.18; C74 5.45 3.34 18.86; C75 6.64 3.51 19.82; H76 7.14 4.47 19.69; H77 6.34 3.45 20.87; H78 7.40 2.73 19.67; H79 5.80 3.40 17.82; H80 4.74 4.15 19.00; C81 5.57 -0.06 19.41; C82 5.07 -1.28 18.63; H83 5.62 -2.19 18.88; H84 4.01 -1.48 18.83; H85 5.16 -1.13 17.55; H86 6.63 0.11 19.21; H87 5.50 -0.27 20.49; C88 2.62 1.66 19.70; C89 1.95 0.32 20.01; H90 0.96 0.45 20.45; H91 1.82 -0.28 19.10; H92 2.54 -0.28 20.71; H93 2.62 2.30 20.59; H94 2.05 2.23 18.95", "the path's end": "P2 3.85 1.33 14.94; P3 7.69 1.13 15.18; Ga4 1.83 2.37 14.50; Ga5 5.90 2.69 15.08; Ga14 3.86 -0.10 13.06; P17 5.78 3.98 13.10; Ga73 3.29 0.54 17.08; C74 5.67 3.58 16.85; C75 5.92 2.60 17.99; H76 5.64 3.02 18.97; H77 5.35 1.66 17.88; H78 6.97 2.30 18.04; H79 6.36 4.43 16.91; H80 4.66 3.99 16.88; C81 3.94 -1.24 17.61; C82 5.41 -1.48 17.27; H83 5.71 -2.52 17.47; H84 5.62 -1.25 16.22; H85 6.09 -0.83 17.84; H86 3.77 -1.37 18.69; H87 3.31 -1.98 17.11; C88 2.26 1.81 18.18; C89 1.21 1.12 19.06; H90 0.71 1.84 19.72; H91 0.44 0.65 18.45; H92 1.65 0.35 19.69; H93 3.00 2.33 18.81; H94 1.81 2.57 17.55"}, "run_times": ["relaxations with the learned potential PET-MAD and D3(BJ) (72 atoms): 32 s on 8 vCPUs (AMD EPYC).", "search for the step's paths with the learned potential PET-MAD and D3(BJ) (94 atoms): 2,633 s on 16 vCPUs (AMD EPYC).", "r²SCAN+rVV10 relaxation in VASP, with the learned potential PET-MAD choosing the steps, 7 runs (72 to 94 atoms): 730 to 2,775 s each on 32 vCPUs (AMD EPYC, Intel Xeon).", "r²SCAN+rVV10 single point in VASP, after a rough start in RPBE, 9 runs (72 to 94 atoms): 510 to 1,235 s each on 32 vCPUs (AMD EPYC, Intel Xeon).", "r²SCAN+rVV10 relaxation of a molecule in VASP, with the learned potential PET-MAD choosing the steps (22 atoms): 1,676 s on 8 vCPUs (AMD EPYC).", "r²SCAN+rVV10 single point of a molecule in VASP, after a rough start in RPBE (22 atoms): 285 s on 8 vCPUs (AMD EPYC).", "r²SCAN+rVV10 search for saddles and their ends in VASP, with the learned potential PET-MAD choosing the steps (94 atoms): 20,126 s on 32 vCPUs (Intel Xeon).", "rev-vdW-DF2 single point of a molecule in VASP, after a rough start in RPBE (22 atoms): 153 s on 8 vCPUs (AMD EPYC).", "RPBE single point of a molecule in VASP, after a rough start in RPBE (22 atoms): 76 s on 8 vCPUs (AMD EPYC).", "HSE06-D3(BJ) single point of a molecule in VASP, after a rough start in RPBE (22 atoms): 110 s on 8 vCPUs (AMD EPYC).", "rev-vdW-DF2 single point in VASP, after a rough start in RPBE, 4 runs (72 to 94 atoms): 265 to 489 s each on 32 vCPUs (AMD EPYC, Intel Xeon).", "RPBE single point in VASP, after a rough start in RPBE, 4 runs (72 to 94 atoms): 210 to 321 s each on 32 vCPUs (AMD EPYC, Intel Xeon).", "HSE06-D3(BJ) single point in VASP, after a rough start in RPBE, 4 runs (72 to 94 atoms): 1,958 to 4,113 s each on 32 vCPUs (AMD EPYC, Intel Xeon).", "r²SCAN+rVV10 force constants by finite differences in VASP, 3 runs (72 to 94 atoms): 5,580 to 18,993 s each on 32 vCPUs (AMD EPYC, Intel Xeon).", "r²SCAN+rVV10 force constants by finite differences in VASP (22 atoms): 6,454 s on 8 vCPUs (AMD EPYC).", "search for the lowest product with the learned potential PET-MAD and D3(BJ) (94 atoms): 279 s on 16 vCPUs (Intel Xeon)."]}